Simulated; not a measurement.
{"formula": "Mn2Ni9Sn", "space_group": "P4/mmm", "property": "magnetic moments under pressure", "method": {"name": "r²SCAN, from cells of slightly less and more volume with the shape and atoms relaxed, at 0 K", "program": "dft", "known_error": "In our tests of r²SCAN on three strongly magnetic metals, the net moment's fall with pressure was within 12% of the measured one in two of them, but three times too small in YFe₂, and in 29 crystals whose d ln m/d ln V was 1 or more, another meta-GGA found no magnetic order in half, and typically differed by a factor of two in the rest."}, "notes": ["The values leave out spin–orbit coupling.", "The remaining notes are on the crystal's structure and ground state.", "r²SCAN can give a metal moments that are too large, or that the real one lacks, and can choose the wrong order."], "structure": {"cell": {"a": 3.609, "c": 10.738}, "sites": [["Mn", "2g", 0, 0, 0.3387], ["Ni", "1c", 0.5, 0.5, 0], ["Ni", "2e", 0, 0.5, 0.5], ["Ni", "2h", 0.5, 0.5, 0.3367], ["Ni", "4i", 0, 0.5, 0.1767], ["Sn", "1a", 0, 0, 0]], "relaxed_in": "r²SCAN", "starting_structure": "a calculated one from the Alexandria database"}, "values": {"log_moment_slope_with_log_volume": 0.72, "hydrostatic_bulk_modulus_GPa": 184}, "ground_state": {"method": "r²SCAN", "program": "dft", "energy_above_hull_meV_per_atom": 15, "magnetic_order": "ferromagnetic"}, "notes_on_the_results": {"notes": ["With 2% less and more volume (steps of 0.02 in ln V), and the shape and atoms relaxed, in the same magnetic order, the pressure changes by +3.86 and −3.50 GPa, which is a bulk modulus of 184 GPa. Each 1% of volume changes a by 0.33% and c by 0.34%.", "The integral of the spin density's size, which is 1.18 μB per atom, changes by −1.43% when squeezed and by +1.43% when stretched, so d ln m/d ln V is 0.72. The net moment changes by −0.149 and +0.151 μB per formula unit."]}, "run_times": {"this_property": ["r²SCAN relaxation in a fixed cell, 7 runs (12 atoms, 588 k-points, spin-polarised): from 11 s to 25 s (both of those: 1 step) on 16 vCPUs, summing to 2.1 min."]}}